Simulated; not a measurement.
{"formula": "NbAs", "space_group": "I4_1md", "property": "dilute substitutional solute", "of": {"solute": "Mo"}, "method": {"name": "r²SCAN supercell, relaxed in a fixed cell and corrected for its strain", "program": "our DFT code", "known_error": "In pure non-magnetic metals, plain r²SCAN missed 22 measured heats of solution by 0.13 eV on average and up to 0.5, 32 changes of volume by 0.6 Å³ and up to 3.8, with transition metals' the worst, and 18 bindings with a vacancy by 0.07 eV and up to 0.2, and all three heats at saturation were 0.3 to 0.7 eV too high; no compound was checked."}, "notes": ["One atom of Mo took the place of one of Nb or As in a supercell of 48 atoms that repeats every 9.8 Å, and the atoms were relaxed in the fixed cell. Each of two unlike sites was calculated.", "No site between the atoms was calculated. Each relaxation kept its starting symmetry, so a lower form with less would have been missed. Zero-point motion and the entropy of vibrations are left out."], "caution": "Some of these results are doubtful; see the notes after them.", "values": {"replaces": "Nb", "heat_of_solution_from_its_element_eV": -0.19, "chemical_potential_of_the_replaced_atom_for_that_heat_from_its_element_eV": -1.35, "heat_of_solution_at_saturation_eV": 0.19, "change_of_volume_Å3_per_solute_atom": -3.0}, "structure": {"cell": {"a": 3.458, "c": 11.763}, "sites": [["Nb", "4a", 0, 0, 0], ["As", "4a", 0, 0, 0.4178]], "relaxed_in": "r²SCAN", "starting_structure": "a measured one from the Crystallography Open Database"}, "ground_state": {"method": "r²SCAN", "program": "our DFT code", "energy_above_hull_meV_per_atom": 0, "magnetic_order": "none"}, "notes_on_the_results": {"notes": ["Its heat of solution on Nb is −0.19 eV, counted from bcc Mo (space group Im-3m), so dissolving it gives off heat. That is for the growth of the host that favours the solute most, with a chemical potential, counted from the element at 0 K, of −1.35 eV for Nb, in equilibrium with solid NbAs₂ from the Materials Project. It would be 4.20 eV on As, in the growth that favours each. So those differences aren't site preferences. In a growth in which the host is poorest in Nb, the Mo prefers the site of Nb to that of As by 5.41 eV. In a growth in which the host is poorest in As, the Mo prefers the site of Nb to that of As by 3.38 eV. At saturation the heat on Nb is 0.19 eV, with chemical potentials, counted from the elements at 0 K, of −0.36 eV for Mo and −1.33 eV for Nb, in equilibrium with solid Mo₅As₄ from the Materials Project and solid Mo₂As₃ from the Materials Project. The higher that is, the less dissolves.", "Relaxing moves the nearest atoms: 6 As by 0.03 Å inwards on average. By the cell's stress and the host's bulk modulus, each atom of Mo would shrink the crystal by 3.0 Å³, or 17% of a mean atom's volume. The Mo has next to no moment.", "Only the neutral solute was calculated. The host's bands only touch or overlap slightly, so the real crystal may have a gap, and a charged solute may then cost less.", "The remaining notes are on the crystal's structure and ground state.", "Only estimates put some other structures of this formula higher, so one may still be lower. They rest partly on a stored DFT result in ABINIT's r²SCAN, shifted by a fit to the scale of our DFT code's r²SCAN, and partly on a structure that a learned potential relaxed, and DFT didn't.", "The ground state's bands, in r²SCAN, touch or overlap only slightly, and that functional can close a real gap."]}, "run_times": {"this_property": ["Choice of a supercell: 3 s on 16 vCPUs (AMD EPYC).", "Our DFT code, r²SCAN single point, 7 runs: from 20 s (4 atoms, 2,304 k-points) to 2.2 min (48 atoms, 192 k-points) on 16 vCPUs (AMD EPYC), summing to 7.3 min.", "Our DFT code, r²SCAN relaxation in a fixed cell, 4 runs (48 atoms, 3×3×3 k-mesh): from 31 s (4 steps) to 73 s (6 steps) on 16 vCPUs (AMD EPYC), summing to 3.4 min.", "Together these used 2.9 vCPU-hours.", "Its runs, timed or not, include those on the perfect crystal, but not any shared ones behind its elements' energies and its competing phases."]}}